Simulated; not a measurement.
{"formula": "SrLaTcN4", "space_group": "P2_1/m", "property": "orbital make-up of the electronic states", "method": {"name": "r²SCAN, with Löwdin's projections of the states", "program": "our DFT code", "known_error": "In our tests on 61 crystals, our DFT code and VASP agreed within 0.05 eV on a centre and 1 point on a share nine times in ten, but another choice of orbitals often changes a share by 10 to 60% of itself, and typically moves a centre by 0.1 eV, or by 0.3 for an early metal's d and 0.7 for a metal's p."}, "notes": ["Our DFT code projects the states on free atoms' orbitals, made orthogonal by Löwdin's method, and our own script averages over energy, so counts and shares are approximate.", "A shell's centre is the mean energy of the middle 80% of its filled states, over all its element's atoms, and its marks are the means around their 10% and 90% points. Its count includes its share of the bonds, so a formally empty shell has one too.", "What a shell has below the lowest energy that is counted, as in the 2s bands of N, O and F, is left out, so its count can be short.", "Energies are from the valence-band top, and states are counted down to −12 eV. A shell may have gaps between its marks, so its centre is a mean and needn't be a level. Weight in a distant band can pull a mark far out, and the centre too.", "The shares of the highest filled and the lowest empty state are means over any states that are degenerate with them. Those within 0.3 eV can differ, since a flatter band nearby can outweigh that state.", "The rest of the states lies in shells that aren't named, such as most elements' outer s, or in no orbital, as between the atoms. Most metals' empty p shells aren't projected on, so their neighbours' counts and shares take in part of that weight.", "The empty d shell of Sr is projected on for the shares, and not for the counts.", "The d shells of Sr and La are wide enough to take in part of the neighbours' states, so their weight in the filled states can be too high.", "The f shell of La is empty in the free atom, so its count is mixed in from other states, and its weight in the filled states depends much on the projection.", "r²SCAN puts the empty f levels of La too low, so their share of the lowest empty states can be too high.", "The remaining notes are on the crystal's structure and ground state.", "The gap in r²SCAN is typically 20 to 30% too narrow, by our tests."], "values": {"filled_shells": {"La 5d": {"electrons_per_atom": 1.4, "centre_eV": -2.16, "lower_mark_eV": -4.2, "upper_mark_eV": -0.8}, "La 4f": {"electrons_per_atom": 0.2, "centre_eV": -1.09, "lower_mark_eV": -3.3, "upper_mark_eV": -0.2}, "Tc 4d": {"electrons_per_atom": 4.5, "centre_eV": -3.99, "lower_mark_eV": -4.5, "upper_mark_eV": -3.3}, "N 2p": {"electrons_per_atom": 4.0, "centre_eV": -1.88, "lower_mark_eV": -4.2, "upper_mark_eV": -0.3}}, "shares_within_0.3_eV_of_the_valence_band_top_percent": {"N 2p": 89, "La 4f": 2, "Sr 4d": 2, "La 5d": 2, "the rest": 4}, "shares_within_0.3_eV_of_the_conduction_band_bottom_percent": {"Tc 4d": 39, "N 2p": 27, "La 5d": 13, "Sr 4d": 11, "La 4f": 4, "the rest": 6}, "shares_of_the_highest_filled_state_percent": {"N 2p": 93, "La 4f": 3, "Tc 4d": 1, "La 5d": 1, "the rest": 3}, "shares_of_the_lowest_empty_state_percent": {"Tc 4d": 39, "N 2p": 26, "Sr 4d": 15, "La 5d": 12, "La 4f": 3, "the rest": 6}}, "structure": {"cell": {"a": 6.074, "b": 5.805, "c": 7.159, "beta": 107.26}, "sites": [["Sr", "2e", 0.2125, 0.25, 0.4284], ["La", "2e", 0.2838, 0.25, 0.9512], ["Tc", "2e", 0.7391, 0.25, 0.8042], ["N", "2e", 0.9142, 0.25, 0.0538], ["N", "2e", 0.9348, 0.25, 0.6574], ["N", "4f", 0.4514, 0.5052, 0.2359]], "relaxed_in": "r²SCAN", "starting_structure": "a calculated one from the Alexandria database"}, "ground_state": {"method": "r²SCAN", "program": "our DFT code", "energy_above_hull_meV_per_atom": 0, "magnetic_order": "none"}, "run_times": {"this_property": ["Our DFT code, r²SCAN single point with density of states, 2 runs (14 atoms, 100 k-points, 800-point k-mesh for the density of states): 22 to 28 s each on 16 vCPUs (AMD EPYC).", "Of these, the runs added for the analysis of the shells (methods run: r²SCAN) used 7.5 vCPU-minutes.", "Of these, the runs added for the analysis of the band edges (methods run: r²SCAN) used 5.9 vCPU-minutes.", "A calculation may also rest on runs that weren't added for it."]}}